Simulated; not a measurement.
{"property": "capture of carriers at a defect's level", "host": "wurtzite AlN", "formula": "AlN", "space_group": "P6_3mc", "defect": "Zn on a site of Al next to Zn on a site of Al", "symbol": "Zn_Al–Zn_Al", "level": "(0/-1)", "series": ["Capture at the levels of Zn_Al–Zn_Al in wurtzite AlN", "Capture at the (0/-1) level of Zn_Al in wurtzite AlN, alone and with a neighbouring defect"], "method": "Every value is calculated by DFT, and not measured, in our plane-wave PAW DFT code. Each is under its method's name: the screened hybrid HSE06; DD-r²SCAN, which is r²SCAN with a share of 1/ε∞ = 0.236 of unscreened exact exchange; the middle-range hybrid HISS; or plain r²SCAN, whose gap is too narrow. The cell has 160 sites, on r²SCAN's lattice, with one mean-value k-point and smooth cutoffs centred on 480 eV (HSE06 and HISS) and 510 eV (DD-r²SCAN and r²SCAN). Each charge's start came from a search of many sites, shapes and spins in r²SCAN and HSE06, on an earlier build. HSE06 relaxed those starts. To find two states that a downhill path joins, one charge's structure is then given the other charge and relaxed. Each method relaxed both states at those spins, and followed each along the line through the minima, with closed shells kept unpolarised. Lower electronic states were searched for at both minima's structures, and not at the other points. The points take a looser SCF tolerance than the default, which moved a test's energy by under 0.2 meV. Where the carrier leaves its orbital on the defect, the difference of the two curves is extended as a straight line. Levels have Kumagai and Oba's correction (Phys. Rev. B 89, 195205), and count from that method's own band edges. The ions beyond the cell are added, as a second vibration that a point charge displaces, to the relaxation energies, Huang–Rhys factors, light, barriers and cross-sections. Cross-sections follow Alkauskas, Yan and Van de Walle (Phys. Rev. B 90, 075202), on each method's anharmonic curves. All take HSE06's electron–phonon coupling with the bands within 26 meV of the edge, uncorrected for the cell's charge, and a point charge's Sommerfeld factor at HSE06's harmonic mean mass. That analysis is by our own code. There is no spin–orbit coupling, dispersion term, vibrational entropy or narrowing of the gap by vibrations.", "lab_check": {"result": "This kind missed most of the marks that were set before it was compared with measurements. Only its levels passed. The figures are HSE06's, mostly for Si, Ge and GaN, and no gate oxide or silicon nitride was checked.", "levels": "Passed in HSE06 and DD-r²SCAN, and missed in the other two. 55 of 57 were found, and missed by 0.13 eV on average (10% of the gap), and by up to 0.67. DD-r²SCAN's missed by 0.13, HISS's by 0.18 and r²SCAN's by 0.28. Differences within a host missed by 0.14 eV, which is 90% of their mean size, though those over 0.2 eV had the right sign in 93% of pairs. The only three in oxides (Ga₂O₃ and ZnO) were all about 0.4 eV too shallow (34 to 71% of their depth). HSE06's gaps of GaN and AlN are 8% too narrow, and the other hybrids' 5 to 16% too wide. Oxides' gaps may be further off.", "relaxation_energies": "Missed. 20 were too large by 0.17 eV on average (53% of the measured mean), as an offset and not a factor, and the other hybrids' were larger still. In GaN about 0.07 eV of that comes from how the measured ones are defined. Changes within a host were good to 28%, and those over 0.1 eV had the right sign in 96% of pairs. Ten phonon energies were 37% too low, largely as they leave out the ions beyond the cell.", "light": "Missed. All 16 energies were too low, by 0.45 eV on average (17%; DD-r²SCAN's missed by 12% and HISS's by 11%) and by up to 1.3 in ZnO, though changes over 0.2 eV within a host all had the right sign. Ten widths in GaN were within 11% on average, but their order was unreliable.", "cross_sections": "Missed badly. 30 of 44 got a value. The 16 that release under three times their relaxation energy were off by a median factor of 10, and by up to 10⁵. The other 14 were off by a median factor of about 6,000, and by up to 10¹⁰ or more, nearly all too low, as were all 7 at attractive centres.", "barriers": "Missed. The cross-sections' own had a value for only 11, which missed by 0.02 eV on average, or as much as their size. Of the 16 classical barriers on the curves, 8 were under 0.1 eV, and the rest were 0.12 to 2.3 eV. So a high barrier or a small cross-section here doesn't show that the real capture is slow."}, "known_error": "A random sample, of 69 levels of 25 defects, was repeated in HSE06 in a cell about twice as large, at one k-point. In gaps over 2 eV the levels moved by 0.3% of the gap on average, the relaxation energies by 1.5% of their mean and the barriers by 5% of theirs. In narrower gaps those were 1.3%, 7% and 27%, the last mostly in a few cases. Cross-sections typically moved under twofold, but at worst by over 10⁵ (in Ge). By the later, fuller set of those repeats, about one in nine distances between the minima, and one in seven Huang–Rhys factors, moved by 10% or more. Searching 26 crossings in all coordinates changed their barriers by about 20% of their mean, and lowered 5 by over 0.1 eV. In a small cell, VASP's HSE06 repeated 172 sums of the two relaxation energies to 0.3% of their mean in the wider gaps, and to 0.5% in the narrower. In one more it ended in another electronic state, and was 55% higher. A barrier that rests on an extended curve is rough. Searching 61 defects again, with three times the random moves, found a lower state at 7 of their 183 stable charges (4%).", "definitions": "Q is the mass-weighted distance along the straight line from the higher charge's minimum (x = 0) to the lower's (x = 1). A charge's relaxation energy is its energy at the other's structure above its own minimum. Its phonon energy is from the cell's curvature along Q about that minimum, and its Huang–Rhys factor counts the phonons in its relaxation. A barrier on the curves is the least classical energy at which the two states meet, with the carrier at its band's edge. Tunnelling or a crossing off the line can make a real activation energy far lower, and a repulsive centre's field adds to it. Marcus's is (released − λ)²/4λ, for the mean relaxation energy λ, where the two are within twofold. A capture is inverted if it releases more than the final charge's relaxation energy. Light's energies are vertical ones, between the level and that band's edge. They're given where they lie in the gap and both charges keep the carrier on the defect, and don't show that it glows. A width is at half height, for a Gaussian. It takes one vibration along the line for all those in the cell, and so is narrower than they would give wherever soft and stiff ones both take part. A cross-section is for direct capture by many phonons alone, into one final structure, and is the coefficient over √(3kT/m), with the density-of-states mass. It leaves out capture through excited or hydrogen-like states, other vibrations, Auger capture and light, so a real one can be far larger. The carrier is taken to be in its band, though many oxides trap holes by themselves. A host's atom between the sites, with an empty site beside it, has sometimes just swung aside by about 1 Å, with its bonds whole. A small v is a vacancy.", "notes_with_values_in_HSE06_unless_they_name_another_method": ["Some of these results are doubtful; see the notes after them."], "band_gap_eV": {"HSE06": 5.59, "DD-r²SCAN": 6.65, "HISS": 6.62, "r²SCAN": 4.91}, "level_above_valence_band_eV": {"HSE06": 0.72, "DD-r²SCAN": 1.24, "HISS": 1.16, "r²SCAN": 0.43}, "distance_between_the_minima_u½Å": {"HSE06": 1.93, "DD-r²SCAN": 2.33, "HISS": 2.58, "r²SCAN": 0.66}, "longest_move_of_an_atom_Å": {"HSE06": 0.2, "DD-r²SCAN": 0.24, "HISS": 0.28, "r²SCAN": 0.05}, "part_of_each_relaxation_energy_from_ions_beyond_the_cell_eV": 0.2, "states": [{"charge": 0, "net_spin_μB": 2, "structure_in_HSE06": "One Zn lies on a 4-fold site of Al, with 4 N at 1.97 to 2.20 Å. One Zn lies on a 4-fold site of Al, with 4 N at 1.94 to 2.30 Å. Those two atoms are 3.02 Å apart.", "relaxation_energy_eV": {"HSE06": 0.48, "DD-r²SCAN": 0.66, "HISS": 0.79, "r²SCAN": 0.29}, "phonon_energy_meV": {"HSE06": 27, "DD-r²SCAN": 27, "HISS": 27, "r²SCAN": 43}, "Huang_Rhys_factor": {"HSE06": 12.0, "DD-r²SCAN": 19.0, "HISS": 24.0, "r²SCAN": 3.9}}, {"charge": -1, "net_spin_μB": 1, "structure_in_HSE06": "One Zn lies on a 4-fold site of Al, with 4 N at 1.97 to 2.10 Å. One Zn lies on a 4-fold site of Al, with 4 N at 1.99 to 2.03 Å. Those two atoms are 3.10 Å apart.", "relaxation_energy_eV": {"HSE06": 0.65, "DD-r²SCAN": 0.85, "HISS": 0.99, "r²SCAN": 0.32}, "phonon_energy_meV": {"HSE06": 36, "DD-r²SCAN": 37, "HISS": 37, "r²SCAN": 48}, "Huang_Rhys_factor": {"HSE06": 14.0, "DD-r²SCAN": 19.0, "HISS": 23.0, "r²SCAN": 4.2}}], "electron_capture": {"reaction": "Zn_Al–Zn_Al(0) + e⁻ → Zn_Al–Zn_Al(-1)", "centre": "neutral", "energy_released_eV": {"HSE06": 4.87, "DD-r²SCAN": 5.41, "HISS": 5.45, "r²SCAN": 4.48}, "barrier_rests_on_an_extended_curve_in": "HSE06, DD-r²SCAN, HISS and r²SCAN", "barrier_on_the_curves_eV": {"HSE06": "over 2.5", "DD-r²SCAN": "over 2.5", "HISS": "over 2.5", "r²SCAN": "over 2.5"}, "Marcus's_barrier_eV": {"HSE06": "over 2.5", "DD-r²SCAN": "over 2.5", "HISS": "over 2.5", "r²SCAN": "over 2.5"}, "emitted_light_eV": {"HSE06": 4.22, "DD-r²SCAN": 4.56, "HISS": 4.46, "r²SCAN": 4.16}, "its_width_at_0_K_eV": {"HSE06": 0.44, "DD-r²SCAN": 0.47, "HISS": 0.48, "r²SCAN": 0.4}, "absorbed_light_that_frees_the_carrier_eV": {"HSE06": 5.36, "DD-r²SCAN": 6.07, "HISS": 6.24, "r²SCAN": 4.77}, "doubts_on_the_cross_section": "In HSE06 the capture releases over three times its relaxation energy, where one vibration gives far too little, and other routes usually take over.", "direct_multiphonon_cross_section_at_300_K_cm²": {"HSE06": "under 1e-24", "DD-r²SCAN": "under 1e-24", "HISS": "under 1e-24", "r²SCAN": "under 1e-24"}, "in_HSE06": {"coupling_eV_per_u½Å": 0.0066, "coupling_taken_at": "Zn_Al–Zn_Al(0)", "Sommerfeld_factor_at_300_K": 1.0}}, "hole_capture": {"reaction": "Zn_Al–Zn_Al(-1) + h⁺ → Zn_Al–Zn_Al(0)", "centre": "attractive", "energy_released_eV": {"HSE06": 0.72, "DD-r²SCAN": 1.24, "HISS": 1.16, "r²SCAN": 0.43}, "barrier_rests_on_an_extended_curve_in": "HSE06, DD-r²SCAN, HISS and r²SCAN", "barrier_on_the_curves_eV": {"HSE06": 0.02, "HISS": 0.07, "r²SCAN": 0.02}, "Marcus's_barrier_eV": {"HSE06": 0.01, "DD-r²SCAN": 0.08, "HISS": 0.02, "r²SCAN": 0.01}, "emitted_light_eV": {"HSE06": 0.24, "DD-r²SCAN": 0.58, "HISS": 0.38, "r²SCAN": 0.13}, "its_width_at_0_K_eV": {"DD-r²SCAN": 0.41}, "absorbed_light_that_frees_the_carrier_eV": {"HSE06": 1.37, "DD-r²SCAN": 2.09, "HISS": 2.15, "r²SCAN": 0.74}, "doubts_on_the_cross_section": "A value over 2.7e-14 cm² passes what s-wave scattering allows at 300 K, so it only shows that the capture is very fast.", "direct_multiphonon_cross_section_at_300_K_cm²": {"HSE06": 8.8e-14, "DD-r²SCAN": 5.8e-15, "HISS": 5.4e-14, "r²SCAN": 1.6e-14}, "its_range_among_the_hybrids_in_decades": 1.2, "in_HSE06": {"coupling_eV_per_u½Å": 0.026, "coupling_taken_at": "Zn_Al–Zn_Al(0)", "Sommerfeld_factor_at_300_K": 16.0, "coefficient_at_300_K_cm³_per_s": 8.1e-07, "cross_section_cm²": {"150 K": 1.7e-13, "450 K": 6.1e-14}, "its_activation_energy_near_300_K_eV": -0.02}}, "agreement_between_methods": {"the_level_lies": {"in the gap's lower half": "HSE06, DD-r²SCAN, HISS and r²SCAN"}, "the_lower_barrier_on_the_curves_is": {"the hole's": "HSE06, DD-r²SCAN, HISS and r²SCAN"}, "the_electron's_capture_is": {"inverted": "HSE06, DD-r²SCAN, HISS and r²SCAN"}, "the_hole's_capture_is": {"inverted": "HSE06, DD-r²SCAN, HISS and r²SCAN"}, "range_of_λ_among_the_hybrids_as_percent_of_its_mean": 44}, "atoms_in_HSE06": {"orbital_that_takes_the_carrier": "By Löwdin's projections at x = 0.5 and one k-point, which can make like atoms differ, it has 36% on N7 (mostly p), 10% on N6 (mostly p), 8% on N2 (mostly p) and 8% on N1 (mostly p), and 5% on the half of the atoms that is furthest from the defect.", "bonds_and_near_distances_that_change_most_Å_from_0_to_-1": ["N7–Zn2 2.303 → 2.035", "N6–Zn1 2.200 → 2.098", "N7–Al1 1.902 → 1.852", "N1–Zn2 1.943 → 1.988", "N6–Zn2 1.980 → 2.025", "N2–Zn2 1.944 → 1.989"], "columns": "atom | place at x = 0, in Å from the defect's middle | move to x = 1, in Å | moments at x = 0 and 1, in μB | Bader charges likewise", "nearest_atoms": ["Zn1 | -0.79 -0.46 -1.20 | 0.04 0.02 0.07 | 0.07 0.07 | 1.11 1.12", "Zn2 | 0.79 0.46 1.20 | 0.01 0.01 0.20 | 0.09 0.05 | 1.12 1.12", "N1 | 2.42 -0.53 0.81 | 0.00 0.01 -0.03 | 0.05 0.00 | -2.25 -2.31", "N2 | 0.75 2.37 0.81 | 0.00 -0.01 -0.03 | 0.05 0.00 | -2.25 -2.31", "N3 | -2.45 0.50 -1.67 | 0.01 0.00 -0.01 | 0.05 0.05 | -2.27 -2.28", "N4 | -0.80 -2.37 -1.67 | 0.00 0.01 -0.01 | 0.05 0.05 | -2.27 -2.28", "N5 | 0.87 0.50 -1.66 | 0.01 0.01 -0.05 | 0.03 0.00 | -2.27 -2.30", "N6 | -0.91 -0.53 1.00 | 0.00 0.00 -0.04 | 0.57 0.51 | -1.68 -1.73", "N7 | 0.76 0.44 3.50 | -0.03 -0.01 -0.07 | 0.56 0.10 | -1.86 -2.25", "Al1 | -0.85 -0.49 3.91 | 0.04 0.02 0.00 | 0.03 0.01 | 2.48 2.48"]}, "curves_in_HSE06": {"columns": "x | Q in u½Å | the cell's energy in eV above its own minimum, of Zn_Al–Zn_Al(0) | of Zn_Al–Zn_Al(-1). Brackets mark a point that the curve leaves out, as one charge's electrons are changing their state there or before it, and a dash one that wasn't obtained.", "points": ["-2.80 | -5.42 | 2.615 | –", "-2.07 | -4.00 | 1.404 | (3.038)", "-1.36 | -2.62 | 0.601 | (1.899)", "-0.66 | -1.27 | 0.141 | 1.057", "0.00 | 0.00 | 0.000 | 0.451", "0.25 | 0.48 | 0.020 | 0.269", "0.50 | 0.97 | 0.081 | 0.127", "0.75 | 1.45 | 0.179 | 0.034", "1.00 | 1.93 | (0.282) | 0.000", "1.52 | 2.93 | (0.496) | 0.174", "1.94 | 3.75 | – | 0.644", "2.32 | 4.49 | – | 1.452", "2.68 | 5.19 | – | 2.664"]}, "host_crystal": {"primitive_cell_Å": ["3.1071 0.0000 0.0000", "-1.5536 2.6908 0.0000", "0.0000 0.0000 4.9789"], "supercell_matrix": [[-4, 0, 0], [1, -2, 2], [2, 5, 0]], "nearest_image_Å": 12.4, "means_over_directions_in_r²SCAN": {"optical_permittivity": 4.24, "static_permittivity": 8.23, "mean_longitudinal_optical_phonon_meV": 113}, "masses_of_one_band_and_valley_in_HSE06": {"electron": {"density_of_states": 0.3, "harmonic_mean": 0.3}, "hole": {"density_of_states": 1.6, "harmonic_mean": 0.64}}}, "notes_on_the_results": {"notes_with_values_in_HSE06_unless_they_name_another_method": ["In HSE06 the carrier changes its orbital on the defect between the minima. The curves keep to one orbital, so barriers beyond that change are less sure."]}, "run_times": ["HSE06 relaxation and search for lower electronic states in our DFT code, 3 runs (160 atoms): 22 to 30 s each on one H100.", "HSE06 in our DFT code: both charges' relaxations, the points of both curves, and the searches for lower electronic states (160 atoms): 158 s on one H100.", "HSE06 relaxation of the perfect supercell, and band edges in the primitive cell, in our DFT code (160 atoms): 16 s on one H200.", "HSE06 electron–phonon couplings with the band edges in our DFT code (160 atoms): 113 s on one H100.", "DD-r²SCAN in our DFT code: both charges' relaxations, the points of both curves, and the searches for lower electronic states (160 atoms): 206 s on one H100.", "DD-r²SCAN relaxation of the perfect supercell, and band edges in the primitive cell, in our DFT code (160 atoms): 17 s on one H200.", "HISS in our DFT code: both charges' relaxations, the points of both curves, and the searches for lower electronic states (160 atoms): 192 s on one H100.", "HISS relaxation of the perfect supercell, and band edges in the primitive cell, in our DFT code (160 atoms): 34 s on one H200.", "r²SCAN in our DFT code: both charges' relaxations, the points of both curves, and the searches for lower electronic states (160 atoms): 549 s on 32 vCPUs (Intel Xeon 6975P-C).", "r²SCAN relaxation of the perfect supercell, and band edges in the primitive cell, in our DFT code (160 atoms): 12 s on one H200."]}